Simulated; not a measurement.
{"formula": "BaMnSe2", "space_group": "P2_1/c", "property": "magnetic ground state among collinear orders", "method": {"name": "r²SCAN+rVV10", "program": "dft", "known_error": "On insulators without a U in our tests, it told rightly whether a magnet has a net moment or is an antiferromagnet in 124 of 135, missed measured ordered moments by 0.4 μB on average, and gave an order to 9 of 22 that really have none. Its competing phases and elements may have used any of our builds. Put on one zero, their energies agreed within 0.13 meV per atom in nine of ten, but about one magnetic run in fifty ended in another state."}, "notes": ["The moments are spins alone, and a site's is that within a sphere whose radius is about 0.4 of its atom's shortest bond.", "Without a U, the gap in r²SCAN+rVV10 of a compound with moments on an open d shell can be several times too narrow."], "caution": "Some of these results are doubtful; see the notes after them.", "structure": {"cell": {"a": 7.97, "b": 7.75, "c": 8.076, "beta": 97.3}, "sites": [["Ba", "4e", 0.1549, 0.0706, 0.2726], ["Mn", "4e", 0.4005, 0.6775, 0.1094], ["Se", "4e", 0.1064, 0.7423, 0.513], ["Se", "4e", 0.4405, 0.1528, 0.653]], "relaxed_in": "r²SCAN+rVV10", "starting_structure": "a calculated one from the Alexandria database"}, "values": {"magnetic_order": "antiferromagnetic", "kind_of_order_is_decided_in_this_method": true, "net_moment_μB_per_formula_unit": 0.0, "site_moments_μB": {"Mn": [4.19, -4.19]}, "list_of_orders": [{"order": "the ground state's order (spins opposed in none of the Mn–Mn pairs at 3.76 Å, all at 4.20 Å, all at 4.71 Å, none at 6.92 Å and all at 6.95 Å)", "energy_meV_per_magnetic_atom": -60}, {"order": "spins opposed in none of the Mn–Mn pairs at 3.76 Å, all at 4.20 Å, all at 4.71 Å, none at 6.92 Å and none at 6.95 Å", "energy_meV_per_magnetic_atom": -59}, {"order": "spins opposed in half of the Mn–Mn pairs at 3.76 Å, half at 4.20 Å, all at 4.71 Å, half at 6.92 Å and half at 6.95 Å", "energy_meV_per_magnetic_atom": -55}, {"order": "spins opposed in all of the Mn–Mn pairs at 3.76 Å, none at 4.20 Å, all at 4.71 Å, all at 6.92 Å and none at 6.95 Å", "energy_meV_per_magnetic_atom": -51}, {"order": "parallel spins", "energy_meV_per_magnetic_atom": 0}]}, "ground_state": {"method": "r²SCAN+rVV10", "program": "dft", "energy_above_hull_meV_per_atom": 88}, "notes_on_the_results": {"notes": ["By their coarse meshes of k-points, the list's energies can be several meV off.", "Spins are parallel out to 3.73 Å, and opposed in all of the Mn–Mn pairs at 4.19 Å and in all at 4.67 Å. The spins form (1 0 −2) layers 1.4 to 2.4 Å apart, two up and two down.", "This is the lowest state found from 15 collinear starts. The list's distances and energies, per Mn, are from rougher runs with fewer k-points, on the structure relaxed from parallel spins. With the two compared states relaxed and with the full k-points, this state lies 64 meV per Mn below parallel spins. The list leaves out further states, from −51 up."]}}